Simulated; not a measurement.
{"formula": "CaYInCl6", "space_group": "P-31c", "property": "orbital make-up of the electronic states", "method": {"name": "r²SCAN+rVV10, with Löwdin's projections of the states", "program": "our DFT code", "known_error": "In our tests on 61 crystals, our DFT code and VASP agreed within 0.05 eV on a centre and 1 point on a share nine times in ten, but another choice of orbitals often changes a share by 10 to 60% of itself, and typically moves a centre by 0.1 eV, or by 0.3 for an early metal's d and 0.7 for a metal's p."}, "notes": ["Our DFT code projects the states on free atoms' orbitals, made orthogonal by Löwdin's method, and our own script averages over energy, so counts and shares are approximate.", "A shell's centre is the mean energy of the middle 80% of its filled states, over all its element's atoms, and its marks are the means around their 10% and 90% points. Its count includes its share of the bonds, so a formally empty shell has one too.", "Energies are from the valence-band top, and states are counted down to −17 eV. A shell may have gaps between its marks, so its centre is a mean and needn't be a level. Weight in a distant band can pull a mark far out, and the centre too.", "The shares of the highest filled and the lowest empty state are means over any states that are degenerate with them. Those within 0.3 eV can differ, since a flatter band nearby can outweigh that state.", "The rest of the states lies in shells that aren't named, such as most elements' outer s, or in no orbital, as between the atoms. Most metals' empty p shells aren't projected on, so their neighbours' counts and shares take in part of that weight.", "The empty d shell of Ca is projected on for the shares, and not for the counts.", "The d shells of Ca and Y are wide enough to take in part of the neighbours' states, so their weight in the filled states can be too high.", "These states are calculated without spin–orbit coupling, which would split In 5p.", "The remaining notes are on the crystal's structure and ground state.", "The gap of a halide in r²SCAN+rVV10 is typically 25 to 35% too narrow, by our tests."], "values": {"filled_shells": {"Y 4d": {"electrons_per_atom": 1.6, "centre_eV": null, "lower_mark_eV": null, "upper_mark_eV": -2.4}, "In 5s": {"electrons_per_atom": 2.0, "centre_eV": -1.79, "lower_mark_eV": -4.4, "upper_mark_eV": -0.3}, "In 5p": {"electrons_per_atom": 0.7, "centre_eV": null, "lower_mark_eV": null, "upper_mark_eV": -2.4}, "Cl 3p": {"electrons_per_atom": 5.5, "centre_eV": -2.8, "lower_mark_eV": -3.8, "upper_mark_eV": -2.0}}, "shares_within_0.3_eV_of_the_valence_band_top_percent": {"In 5s": 55, "Cl 3p": 39, "Y 4d": 2, "Ca 3d": 1, "the rest": 3}, "shares_within_0.3_eV_of_the_conduction_band_bottom_percent": {"Y 4d": 61, "In 5p": 22, "Ca 3d": 6, "Cl 3p": 5, "the rest": 6}, "shares_of_the_highest_filled_state_percent": {"In 5s": 53, "Cl 3p": 46, "the rest": 2}, "shares_of_the_lowest_empty_state_percent": {"Y 4d": 57, "In 5p": 29, "Ca 3d": 6, "Cl 3p": 2, "the rest": 5}}, "structure": {"cell": {"a": 7.043, "c": 12.914}, "sites": [["Ca", "2c", "1/3", "2/3", 0.25], ["Y", "2d", "2/3", "1/3", 0.25], ["In", "2b", 0, 0, 0], ["Cl", "12i", 0.0091, 0.3783, 0.6331]], "relaxed_in": "r²SCAN+rVV10", "starting_structure": "a calculated one from the Alexandria database"}, "ground_state": {"method": "r²SCAN+rVV10", "program": "our DFT code", "energy_above_hull_meV_per_atom": 33, "magnetic_order": "none"}, "notes_on_the_results": {"notes": ["Part of Y 4d lies far down, among the s bands, which pull its lower mark down to −14.9 eV, and can pull its centre too, which comes out at −4.76 eV, so neither is given as a value.", "Part of In 5p lies far down, among the s bands, which pull its lower mark down to −14.9 eV, and can pull its centre too, which comes out at −5.55 eV, so neither is given as a value."]}, "run_times": {"this_property": ["Our DFT code, r²SCAN+rVV10 single point with density of states, 2 runs (18 atoms, 48 k-points, 405-point k-mesh for the density of states): 30 to 68 s each on 16 vCPUs (Intel Xeon).", "Of these, the runs added for the analysis of the shells (methods run: r²SCAN+rVV10) used 8.0 vCPU-minutes.", "Of these, the runs added for the analysis of the band edges (methods run: r²SCAN+rVV10) used 18 vCPU-minutes.", "A calculation may also rest on runs that weren't added for it."]}}